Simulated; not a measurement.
{"formula": "SrAs2O6", "space_group": "P-31m", "property": "infrared spectrum", "method": {"name": "r²SCAN, from the harmonic vibrations at Γ and the Born charges", "program": "dft", "known_error": "In our tests of r²SCAN on 200 measured infrared and Raman lines of 41 crystals, half of the frequencies were within 1.6% and nine in ten within 7%, soft ones worst, but no intensity was compared with a measurement."}, "notes": ["By symmetry, the optical modes are 2A1g + 4Eg, seen in Raman spectra alone; 3A2u + 4Eu, seen in infrared spectra alone; and A1u + 2A2g, seen in neither.", "The lines are at their harmonic, transverse frequencies. Stability away from Γ wasn't calculated. Intensities are areas, averaged over directions and for a mole of the formula as it's written. A relative one has the largest as 100, and is null where symmetry forbids the line. Brackets give the direction of the field that is absorbed. Only the main shares of the kinetic energy are given. A line with no motion named may still stretch bonds.", "The remaining notes are on the crystal's structure and ground state.", "The gap in r²SCAN is typically 20 to 30% too narrow, by our tests."], "values": {"infrared_active_lines": 7, "strongest_line_cm-1": 521, "its_intensity_km_per_mol": 2768, "total_intensity_km_per_mol": 5704, "highest_polar_longitudinal_frequency_cm-1": 779, "lines": [{"frequency_cm-1": 128, "symmetry": "Eu (⊥ c)", "relative_intensity": 6, "raman_active": false, "kinetic_energy": "Sr 73%, As 15%"}, {"frequency_cm-1": 166, "symmetry": "A2u (∥ c)", "relative_intensity": 6, "raman_active": false, "kinetic_energy": "Sr 65%, O 26%"}, {"frequency_cm-1": 212, "symmetry": "A2g", "relative_intensity": null, "raman_active": false, "kinetic_energy": "As 97%"}, {"frequency_cm-1": 259, "symmetry": "Eg", "relative_intensity": null, "raman_active": true, "kinetic_energy": "O 100%"}, {"frequency_cm-1": 331, "symmetry": "A2u (∥ c)", "relative_intensity": 1, "raman_active": false, "kinetic_energy": "O 85%"}, {"frequency_cm-1": 352, "symmetry": "Eu (⊥ c)", "relative_intensity": 57, "raman_active": false, "kinetic_energy": "O 77%, As 23%"}, {"frequency_cm-1": 360, "symmetry": "A1g", "relative_intensity": null, "raman_active": true, "kinetic_energy": "O 100%"}, {"frequency_cm-1": 408, "symmetry": "Eg", "relative_intensity": null, "raman_active": true, "kinetic_energy": "As 93%"}, {"frequency_cm-1": 506, "symmetry": "Eg", "relative_intensity": null, "raman_active": true, "kinetic_energy": "O 95%", "motion": "stretches As–O"}, {"frequency_cm-1": 521, "symmetry": "Eu (⊥ c)", "relative_intensity": 100, "raman_active": false, "kinetic_energy": "O 83%, As 16%", "motion": "stretches As–O"}, {"frequency_cm-1": 593, "symmetry": "Eu (⊥ c)", "relative_intensity": 0, "raman_active": false, "kinetic_energy": "O 100%", "motion": "stretches As–O"}, {"frequency_cm-1": 641, "symmetry": "A2g", "relative_intensity": null, "raman_active": false, "kinetic_energy": "O 97%", "motion": "stretches As–O"}, {"frequency_cm-1": 669, "symmetry": "A2u (∥ c)", "relative_intensity": 35, "raman_active": false, "kinetic_energy": "O 61%, As 39%", "motion": "stretches As–O"}, {"frequency_cm-1": 696, "symmetry": "A1u", "relative_intensity": null, "raman_active": false, "kinetic_energy": "O 100%", "motion": "stretches As–O"}, {"frequency_cm-1": 746, "symmetry": "A1g", "relative_intensity": null, "raman_active": true, "kinetic_energy": "O 100%", "motion": "stretches As–O"}, {"frequency_cm-1": 756, "symmetry": "Eg", "relative_intensity": null, "raman_active": true, "kinetic_energy": "O 98%", "motion": "stretches As–O"}]}, "structure": {"cell": {"a": 4.871, "c": 5.461}, "sites": [["Sr", "1a", 0, 0, 0], ["As", "2d", "1/3", "2/3", 0.5], ["O", "6k", 0.3829, 0, 0.31]], "relaxed_in": "r²SCAN", "starting_structure": "a calculated one from the Materials Project"}, "ground_state": {"method": "r²SCAN", "program": "dft", "energy_above_hull_meV_per_atom": 0, "magnetic_order": "none"}, "notes_on_the_results": {"notes": ["The Born charges, as means over directions and each element's atoms, are 2.68 for Sr, 4.18 for As and −1.84 for O."]}, "run_times": {"this_property": ["r²SCAN DFPT Γ-point phonons, permittivity and Born charges with their ground state (9 atoms, 96 k-points, 96-point k-mesh for the density and further k-points of its own for the field's response): 12 s on 16 vCPUs (AMD EPYC)."]}}